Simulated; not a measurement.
{"formula": "Cs2SnBr6", "space_group": "Fm-3m", "property": "relaxed structure and ground state", "method": {"name": "revPBE+D3", "program": "dft", "in_general": "The crystal is relaxed with density functional theory in a plane-wave PAW code, using revPBE+D3, with spin. That is revPBE, a GGA functional, with the D3(BJ) correction for dispersion forces. DFT starts from a learned potential's guess (PET-MAD or PET-OMat) where that lies near the starting structure, and from the starting structure too where the guess goes far. A few collinear magnetic orders are tried wherever a moment survives, and the relaxation keeps the starting symmetry unless such an order lowers it. All this is at 0 K, for perfectly ordered crystals, without zero-point energy, spin–orbit coupling or a Hubbard U."}, "structure": {"cell": {"a": 10.985}, "sites": [["Cs", "8c", 0.25, 0.25, 0.25], ["Sn", "4a", 0, 0, 0], ["Br", "24e", 0.2416, 0, 0]], "relaxed_in": "revPBE+D3", "starting_structure": "a calculated one from the Materials Project", "before_relaxation": {"space_group": "Fm-3m", "cell": {"a": 10.986}, "sites": [["Cs", "8c", 0.25, 0.25, 0.25], ["Sn", "4a", 0, 0, 0], ["Br", "24e", 0.2394, 0, 0]]}}, "values": {"volume_Å3_per_atom": 36.82, "density_g_per_cm3": 4.33, "formation_energy_eV_per_atom": -1.298, "band_gap_eV": 1.38, "least_direct_gap_eV": 1.38, "magnetic_order": "none"}, "notes_on_the_results": {"notes": ["Relaxed Cs₂SnBr₆: space group Fm-3m, 9 atoms in the primitive cell, 36.82 Å³ per atom, 4.33 g/cm³", "Neighbours: Cs has 12 Br at 3.88 Å [CsBr₁₂ cuboctahedron]. Sn has 6 Br at 2.65 Å [SnBr₆ octahedron]. Br has 1 Sn at 2.65 Å and 4 Cs at 3.88 Å.", "Formation energy: −1.298 eV per atom, from bcc Cs (space group Im-3m), white Sn (space group I4_1/amd; revPBE+D3 puts this form 96 meV per atom lower than grey Sn) and solid Br₂ (space group Cmce).", "Magnetism: no moments survive from a start with parallel spins.", "Band gap (revPBE+D3): 1.38 eV, direct, at Γ."]}, "run_times": {"this_calculation": ["revPBE+D3 single point (9 atoms, 3×3×3 k-mesh, spin-polarised): 9 s on 4 vCPUs (AMD EPYC).", "revPBE+D3 relaxation, 2 runs (9 atoms): 6 s (3×3×3 k-mesh, 4 steps) and 7 s (5×5×5 k-mesh, 2 steps) on 4 vCPUs.", "revPBE+D3 single point with band energies, 2 runs (9 atoms, 3×3×3 k-mesh): 4 s (bands at 2 k-points) and 5 s (bands at 20 k-points) on 4 vCPUs (AMD EPYC).", "s-dftd3, D3 dispersion energies at several volumes (9 atoms): 2 s on 4 vCPUs (AMD EPYC).", "Together these used 2.2 vCPU-minutes."]}}